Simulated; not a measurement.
{"formula": "C18H20MnN4O8", "space_group": "P-1", "property": "lattice thermal conductivity", "of": {"temperature_K": 300}, "method": {"name": "the phonons' Boltzmann equation with three-phonon, four-phonon and isotope scattering but none by spins, and wave-like tunnelling between branches, on forces from r²SCAN+rVV10", "program": "The DFT code, phono3py 4.13 and FourPhonon 1.3, with our own scripts for the force constants", "known_error": "In our tests near 300 K, some in PBEsol, crystals that were too anharmonic for this method or had imaginary modes came out at 0.3 to 4 times the measured value."}, "notes": ["The forces are those of the ferromagnetic state that was calculated, at 0 K. Heat that the spins carry is left out, and so is their scattering of phonons. That scattering would lower the lattice's part, above all where the spins are disordered. In our test at 300 K, MnF₂, MnO and MnTe, and NiO and Fe₂O₃ with a U, came out at 0.7 to 1.4 times their measured conductivities, but Cr₂O₃ at 3.4 times.", "An element's sites are numbered in the order in which the structure lists them.", "Wavevectors q are in the reciprocal axes of the conventional cell.", "The remaining notes are on the crystal's structure and ground state.", "Without a U, the gap in r²SCAN+rVV10 of a compound with moments on an open d shell can be several times too narrow.", "r²SCAN+rVV10 can choose the wrong magnetic order, or give one to a crystal that really has none."], "caution": "Some of these results are doubtful; see the notes after them.", "structure": {"cell": {"a": 5.222, "b": 9.667, "c": 10.227, "alpha": 68.86, "beta": 75.5, "gamma": 80.28}, "sites": [["N", "2i", 0.2558, 0.7899, 0.0501], ["N", "2i", 0.2693, 0.688, 0.6907], ["H", "2i", 0.0507, 0.2663, 0.1595], ["H", "2i", 0.0948, 0.4008, 0.2322], ["H", "2i", 0.1928, 0.4109, 0.913], ["H", "2i", 0.1662, 0.5816, 0.5708], ["H", "2i", 0.2492, 0.0282, 0.1772], ["H", "2i", 0.2422, 0.0899, 0.4009], ["H", "2i", 0.2808, 0.5464, 0.9695], ["H", "2i", 0.439, 0.1237, 0.0326], ["H", "2i", 0.3859, 0.797, 0.8039], ["H", "2i", 0.5141, 0.6932, 0.3554], ["Mn", "1a", 0, 0, 0], ["C", "2i", 0.0423, 0.637, 0.8096], ["C", "2i", 0.1208, 0.5134, 0.9382], ["C", "2i", 0.1489, 0.1052, 0.67], ["C", "2i", 0.232, 0.6924, 0.1635], ["C", "2i", 0.3046, 0.6535, 0.5706], ["C", "2i", 0.3381, 0.19, 0.5385], ["C", "2i", 0.3682, 0.1631, 0.41], ["C", "2i", 0.4308, 0.7761, 0.7028], ["C", "2i", 0.499, 0.7146, 0.4538], ["O", "2i", 0.0541, 0.9326, 0.3469], ["O", "2i", 0.2242, 0.0757, 0.7864], ["O", "2i", 0.2073, 0.5936, 0.2771], ["O", "2i", 0.2569, 0.0953, 0.078]], "relaxed_in": "r²SCAN+rVV10", "starting_structure": "a measured one from the Crystallography Open Database"}, "values": {"conductivity_W_per_m_K": null}, "ground_state": {"method": "r²SCAN+rVV10", "program": "dft", "energy_above_hull_meV_per_atom": 185, "magnetic_order": "ferromagnetic", "kind_of_order_is_decided_in_this_method": false}, "notes_on_the_results": {"notes": ["The conductivity isn't settled, since the calculation gives its phonons a mean width of 31.5% of their frequencies, counting none as over 100%, which is too wide for the method, whose limit is 8%. That width may be the method's error, since the crystal has stiff bonds, with phonons up to 3417 cm⁻¹, and where such bonds swing, as in a molecular ion, this method can overstate four-phonon scattering. Without four-phonon scattering, whose calculated rates are unsure once they are so high, the mean width would be 4.4%. The fitted force constants give no imaginary phonon.", "Much of the heat would pass by tunnelling between modes, which this method overestimates in a crystal of weakly bound layers, chains or molecules. The solution itself came to 2.13 W/(m K), as a mean over directions. That and the figures below may be far off, and count as no values. In our tests, crystals that were too anharmonic mostly came out at 0.4 to 0.9 times their measured conductivities, but CuI at 4 times. The force constants were fitted to the forces in 142 randomly displaced supercells, with Born charges found by perturbation theory with PBEsol+U, on the crystal as relaxed in that, with a U of 3.9 eV on Mn.", "By direction, the solution came to 1.85 W/(m K) along a, 1.99 along b and 2.56 along c, and its principal values are 1.01, 2.38 and 2.99. The lowest lies 39° from the normal to b and c. The lowest isn't settled, since much of it is tunnelling between modes, which this method overestimates across weakly bound layers or chains. The middle principal value, 2.38, may be too high, since 96% of it is tunnelling between modes, which this method overestimates across weakly bound chains or molecules.", "The heat capacity is 1.82 MJ/(m³ K). In displacements as large as classical thermal motion's, the cubic forces are 13% of the harmonic ones. The strongest bonds set that figure, which says little of a loosely held atom. Over all the modes, most of which carry little heat, the phonons' widths are on average 31.5% of their frequencies, and would be 4.4% without four-phonon scattering. Four-phonon collisions make 52% of the scattering of those that carry the heat.", "Half of the heat is carried by phonons below 39 cm⁻¹, and nine tenths below 245, in a spectrum that reaches 3417 and whose widest gap runs from 2227 to 3003. Half is carried by free paths of over 1.2 nm, in modes that hold 1.2% of the heat capacity. Half is carried by phonons that are faster than 1.9 km/s, and half by those that live longer than 0.66 ps. These medians follow whichever modes still carry the heat, so more scattering can raise them.", "By frequency, in steps of 50 cm⁻¹ from zero, the shares of the heat are 56, 12, 5, 5, 12, 3 and 1%, with 5% above 350. By branch, counted from the lowest at each wavevector, the first 6 carry 31, 19, 5, 3, 1 and 3%, and the other 147 together 39%.", "These are the 8 modes with the largest shares of the heat on this mesh of 105 wavevectors, each with its number of equivalent wavevectors, its frequency, speed and lifetime, and their joint share: branch 1 at q = (1/7, −2/5, 0), ×2, 20 cm⁻¹, 4.6 km/s, 3.7 ps, 10.7%; branch 1 at q = (0, 1/5, 0), ×2, 15 cm⁻¹, 1.9 km/s, 8.4 ps, 4.6%; branch 2 at q = (0, 1/5, 0), ×2, 21 cm⁻¹, 2.9 km/s, 3.3 ps, 4.3%; branch 2 at q = (1/7, 0, 0), ×2, 27 cm⁻¹, 2.9 km/s, 2.2 ps, 3.9%; branch 2 at q = (1/7, 1/5, 1/3), ×2, 28 cm⁻¹, 3.1 km/s, 1.7 ps, 3.7%; branch 1 at q = (1/7, 0, 0), ×2, 13 cm⁻¹, 1.6 km/s, 4.5 ps, 2.4%; branch 6 at q = (0, 2/5, 0), ×2, 61 cm⁻¹, 4.7 km/s, 0.73 ps, 2.3%; branch 1 at q = (1/7, −1/5, 0), ×2, 15 cm⁻¹, 3.2 km/s, 1.3 ps, 2.2%. The modes nearest Γ also stand for the longer waves that the mesh misses, so their shares, and those of the lowest frequencies, depend on the mesh. The four-phonon rates are sampled at random, so the lifetime and share of a mode that is scattered mostly that way can be far off.", "It would be 24% higher without four-phonon scattering, the same with one isotope of each element, and the same by relaxation times, which treat every collision as resisting the flow. Tunnelling between modes gives 93% of it, or 2.0 W/(m K), which is left out of the shares of the heat above. In grains of 100 nm, whose walls scatter every phonon, it is 2.12 W/(m K), or 100% as much. That includes 2.0 W/(m K) of tunnelling, which was calculated again with the walls' scattering added to the modes' widths. Of the heat in those grains, tunnelling aside, half is carried below 41 cm⁻¹ and nine tenths below 250, and the lowest three branches carry 53%. Tunnelling isn't calculated again for the mean values without four-phonon scattering and with one isotope of each element, but is held at 2.0 W/(m K).", "By the fitted force constants, the lowest optical mode at Γ is 45 cm⁻¹, with 70% of its kinetic energy on O (60% on O3) and 22% on C (16% on C4); and the lowest mode of the waves that double the cell, at q = (0, 0, 1/2), is 26 cm⁻¹, with 34% of its kinetic energy on C, 30% on O, 19% on Mn and 13% on N. Under 40 cm⁻¹ the fit can be off by tens of cm⁻¹, and can hide a weak instability. A mode can be low because its atoms are heavy, so these shares needn't show which atom is held most loosely.", "At 300 K its phonons are strongly damped. Heat then also shifts their frequencies, which is left out, and can change the value by a third or more. The widths and the four-phonon share may be too high, and the conductivity too low, since the crystal has stiff bonds, with phonons up to 3417 cm⁻¹, and where such bonds swing, as in a molecular ion, this method can overstate four-phonon scattering. Hydrogen's zero-point motion is large, and its effect on the force constants is left out. In our test, r²SCAN gave LiH 1.5 times its measured conductivity, and NaH 3 times a pressed pellet's.", "In its harmonic spectrum, by frozen waves, a mode at Γ or on the zone's boundary is too soft, beside the calculation's noise, to be sure of its frequency or that it's real.", "The remaining notes are on the crystal's structure and ground state.", "Its volume ends 7% smaller than in the measured structure from which it began. The calculation leaves out thermal and zero-point expansion.", "The magnetic order is undecided, since the lowest states are too close to rank with confidence."]}, "run_times": {"this_property": ["Drawing of randomly displaced supercells: 16 s on 4 vCPUs (AMD EPYC).", "r²SCAN+rVV10 single point, 146 runs (spin-polarised): from 9 s (153 atoms, 4 k-points) to 2.8 min (255 atoms, 8 k-points) on 16 vCPUs, summing to 2.2 h.", "PBEsol+U single point (51 atoms, 24 k-points, spin-polarised): 10 s on 16 vCPUs (Intel Xeon).", "PBEsol+U relaxation, 3 runs (51 atoms, spin-polarised): from 18 s (20 k-points, 2 steps) to 63 s (24 k-points, 18 steps) on 16 vCPUs (Intel Xeon), summing to 2.3 min.", "PBEsol+U single point with band energies, 2 runs (51 atoms, 84 k-points, spin-polarised): 47 s (bands at 39 k-points) and 76 s (bands at 83 k-points) on 16 vCPUs (Intel Xeon).", "PBEsol+U DFPT permittivity and Born charges with their ground state (51 atoms, 54 k-points, further k-points of its own for the field's response, spin-polarised): 3.6 min on 16 vCPUs (AMD EPYC).", "phono3py and FourPhonon, phonon Boltzmann transport with three-phonon scattering and randomly sampled four-phonon processes, after a fit of force constants to given forces (51 atoms, 105 three-phonon q-points): 2.0 h on 16 vCPUs (Intel Xeon).", "Together these used 70 vCPU-hours."]}}